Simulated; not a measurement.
{"title": "HF splitting its H–F bond over GeF and O, with a second HF as the proton's relay, on fluorinated rutile GeO₂(110), with 5.6 terminal F and 5.6 bridging F per nm²", "sort": "a cation's further halogenation", "process": "chemical etching, by neutral molecules or atoms in a vacuum, with no ions, light or solvent", "equation": "*GeF + *O + HF(g) + HF(g) → *GeF–F + *O–H + HF(g)", "notation": "A star marks an atom that is bound to the rest of the solid, a dot a dangling bond, and (g) one molecule or atom in the gas. A cation is written with every halogen that touches it, shared ones included, and without its other anions, so that isn't its valence.", "surface": "fluorinated rutile GeO₂(110), with 5.6 terminal F and 5.6 bridging F per nm².", "molecules": ["HF, hydrogen fluoride"], "series": [{"series": "A molecule parts over two of the surface's atoms (the etchant: HF; the surface: fluorinated rutile GeO₂(110), with 5.6 terminal F and 5.6 bridging F per nm²; the site: 1; the cation's halogens: F; the atoms to which its halves are drawn: Ge and O)", "what_changes": "the proton's relay", "here": "HF"}, {"series": "A molecule parts over two of the surface's atoms (the etchant: HF; the proton's relay: HF; the cation's halogens: F; the atoms to which its halves are drawn: a cation and O)", "what_changes": "the surface and its site", "here": "fluorinated rutile GeO₂(110), with 5.6 terminal F and 5.6 bridging F per nm²; site 1, Ge and O"}], "method": {"slab": "The slab was cut from the bulk crystal, with 4 trilayers, of which the lowest 2 are held. Some of the top layer's O were each exchanged for two F, at places that were sought with the learned potential PET-MAD and ranked in r²SCAN+rVV10. Its back has the same ending, which is held too. For this record DFT relaxed all but the 78 held atoms of the slab's 156 (Ge₄₈O₈₄F₂₄), in a periodic cell of 10.62 by 10.62 Å at 72° (1.07 nm²) that is 27.5 Å high. The cell's sides and the held atoms' places were set beforehand, with our DFT code, another plane-wave PAW code.", "dft": "Plane-wave PAW DFT in VASP 6.6.1, with a cutoff of 500 eV, the Γ point alone, Gaussian smearing of 0.01 eV and a dipole correction. Each gas is one molecule in a box, at the same cutoff. The PAW datasets are VASP's F_GW_new, Ge_d, H_GW and O_GW_new, whose projectors are applied in real space on slabs. Structures were converged on r²SCAN+rVV10's own forces, to 0.03 eV/Å unless a doubt says otherwise, by our optimiser, in which a learned potential only chooses the next point. Each energy is then a single point from a fresh start, with its total moment held at a whole number. Where a closed shell on a slab had orbitals that polarise easily, or a narrow gap, a start with opposed moments was tried too, and a triplet if that won, if the gap was narrow or, in r²SCAN+rVV10, if one atom had filled and empty levels close together. A molecule with a small gap was tried at other total moments. Other methods began from r²SCAN+rVV10's moments, and on a slab kept an open shell's total. The lowest state is given, and that search can miss a lower one. The values in HSE06-D3(BJ), rev-vdW-DF2 and RPBE are such single points on r²SCAN+rVV10's structures, and not those methods' own minima or saddles. RPBE has no dispersion term, so can put a state that dispersion binds, as it does a large adsorbed molecule, far too high. Short launches in RPBE start each run, seed its spins, and print the charges of r²SCAN+rVV10's orbitals, which they then hold still. Their energies and forces, of which VASP can warn, aren't used. HSE06's exact exchange is on VASP's coarser grid (PRECFOCK = Fast), which by an estimate puts about 1% of such cases off by 0.02 to 0.05 eV, or over 10% of a small value.", "search": "Paths were searched with the potential PET-MAD (PET-MAD-S 1.6, learned from r²SCAN without spin), with D3(BJ) added. From 5 choices of reacting atoms it relaxed 160 poses with the bonds half made, tried to climb from 12 of them to saddles, and drove the bonds from 42 other starts, and found 3 paths, repeats included. 3 of the lowest paths were then tried in DFT. The record gives one that runs downhill from the gas if there is one, and otherwise the lowest, preferring those without side reactions. Each saddle has a negative curvature in DFT, and was followed down on both sides. A lower path, or another reaction altogether, may exist. Any barrier between the gas and the path's start wasn't searched for in DFT. Beside those counts, a second search from 28 new starts, with another learned potential, offered DFT no further path. The lowest product was also sought by a second search, from new starts.", "zero_point_terms": "They are harmonic, from the vibrations of 13 atoms at and around the reacting bonds, with all the others held. DFT's are from central differences of 0.03 Å, which soften the turning of an X–H, so that a free H₂'s or HF's reads up to about 200i cm⁻¹. "}, "known_errors": ["This sort of step hasn't been checked against measurements. Where 17 saddles from the same search were set against experiments, mostly for small molecules on silicon and metals, r²SCAN+rVV10's energy from the gas was off by 0.38 eV on average (70% of their mean size), and too low in 16. These checks, and any counts of repeated searches, are from calculations in our DFT code, another code. The quickest 26 of 28 steps that were searched afresh in both codes had the same sort of outcome, though in one a search found only a part of the path. Their r²SCAN+rVV10 barriers and other energies differed by a mean 0.018 eV (under 2%), and by at most 0.05 eV but for two reaction energies (0.13 and 0.28 eV), whose searches probably found different products. The other 2 weren't compared.", "In a random 44 steps with a whole barrier, a harder search from another seed moved that by a mean 0.04 eV (3%), and lowered no highest saddle by over 0.05 eV, but in two it found only a barrier 0.3 or 0.5 eV (5 or 48%) higher. Of eight with a partial or stray path, it lowered one by 1.05 eV (75% of those barriers' mean). Of 11 with no barrier, it gave a saddle in one. ", "Energies are electronic ones, extrapolated to no smearing, with no zero-point, thermal or entropy terms and no spin–orbit coupling. They hold for this slab and coverage, and the slab's size wasn't varied for this case."], "doubts": ["Binding on this face changes with the number of layers. On the bare slab, split water is bound about 0.1 eV (7%) more weakly than with five or six.", "Some of these results are doubtful; see the notes after them."], "reacting_bonds": {"mechanism_searched": "The molecule's F goes to Ge. Its H goes to O. The proton goes by way of a second HF, which takes it and gives up one of its own.", "site_and_mechanism": "over two bonded atoms", "bonds_to_form": ["Ge139–F157", "F159–H158", "O133–H160"], "bonds_to_break": ["F157–H158", "F159–H160"], "bonds_free_to_break_or_stay": ["Ge139–O133"]}, "outcome": "One saddle was found on the path.", "values": [{"quantity": "barrier, with further reactions", "definition": "The energy of the saddle less that of the path's start. It isn't that of the equation as written, since other bonds have changed too (in the saddle, O112–Ge139 parted or parting).", "eV": {"r²SCAN+rVV10": 2.45, "HSE06-D3(BJ)": 2.8, "rev-vdW-DF2": 2.21, "RPBE": 2.41}, "agreement": "The slab's 3 methods with dispersion span 0.59 eV, or 24% of r²SCAN+rVV10's value.", "zero_point_term_to_add_eV": {"r²SCAN+rVV10": -0.08}}, {"quantity": "saddle's energy from the gas, with further reactions", "definition": "The energy of the saddle less that of the reactants apart. It's negative where the saddle lies below the gas's level. It isn't that of the equation as written, since other bonds have changed too (in the saddle, O112–Ge139 parted or parting).", "eV": {"r²SCAN+rVV10": 1.64, "HSE06-D3(BJ)": 2.15, "rev-vdW-DF2": 1.57, "RPBE": 2.26}, "agreement": "The slab's 3 methods with dispersion agree on the sign, and span 0.58 eV, or 35% of r²SCAN+rVV10's value. RPBE, without dispersion, has the same sign as r²SCAN+rVV10.", "zero_point_term_to_add_eV": {"r²SCAN+rVV10": 0.06}}, {"quantity": "reverse barrier, with further reactions", "definition": "The energy of the saddle less that of the path's end. It isn't that of the equation as written, since other bonds have changed too (in the saddle, O112–Ge139 parted or parting; in the path's end, O112–Ge139 and O136–Ge139 parted).", "eV": {"r²SCAN+rVV10": 0.71, "HSE06-D3(BJ)": 1.09, "rev-vdW-DF2": 0.62, "RPBE": 1.05}, "agreement": "The slab's 3 methods with dispersion span 0.47 eV, or 66% of r²SCAN+rVV10's value.", "zero_point_term_to_add_eV": {"r²SCAN+rVV10": -0.12}}, {"quantity": "adsorption energy", "definition": "The energy of the path's start less that of the reactants apart. It's negative where the gas binds, before it reacts. Only places near the reacting sites were searched.", "eV": {"r²SCAN+rVV10": -0.81, "HSE06-D3(BJ)": -0.64, "rev-vdW-DF2": -0.64, "RPBE": -0.15}, "agreement": "The slab's 3 methods with dispersion agree on the sign, and span 0.17 eV, or 21% of r²SCAN+rVV10's value. RPBE, without dispersion, has the same sign as r²SCAN+rVV10.", "zero_point_term_to_add_eV": {"r²SCAN+rVV10": 0.14}}, {"quantity": "reaction energy, with further reactions", "definition": "The energy of the products apart less that of the reactants apart. It's negative where the step releases energy. The surface after was relaxed from this path's end, and may not be in its lowest form. It isn't that of the equation as written, since other bonds have changed too (in the surface after the step, O112–Ge139 and O136–Ge139 parted).", "eV": {"r²SCAN+rVV10": 1.19, "HSE06-D3(BJ)": 1.26, "rev-vdW-DF2": 1.14, "RPBE": 1.19}, "agreement": "The slab's 3 methods with dispersion agree on the sign, and span 0.12 eV, or 10% of r²SCAN+rVV10's value. RPBE, without dispersion, has the same sign as r²SCAN+rVV10.", "zero_point_term_to_add_eV": {"r²SCAN+rVV10": 0.12}}, {"quantity": "reaction energy before anything leaves, with further reactions", "definition": "The energy of the path's end less that of the reactants apart. It isn't that of the equation as written, since other bonds have changed too (in the path's end, O112–Ge139 and O136–Ge139 parted).", "eV": {"r²SCAN+rVV10": 0.93, "HSE06-D3(BJ)": 1.07, "rev-vdW-DF2": 0.95, "RPBE": 1.2}, "agreement": "The slab's 3 methods with dispersion agree on the sign, and span 0.14 eV, or 15% of r²SCAN+rVV10's value. RPBE, without dispersion, has the same sign as r²SCAN+rVV10.", "zero_point_term_to_add_eV": {"r²SCAN+rVV10": 0.18}}, {"quantity": "desorption energy of what leaves, with further reactions", "definition": "The energy of the products apart less that of the path's end. It includes the surface's relaxation afterwards, and no barrier to it was searched for. It isn't that of the equation as written, since other bonds have changed too (in the surface after the step, O112–Ge139 and O136–Ge139 parted; in the path's end, O112–Ge139 and O136–Ge139 parted).", "eV": {"r²SCAN+rVV10": 0.26, "HSE06-D3(BJ)": 0.2, "rev-vdW-DF2": 0.19, "RPBE": -0.02}, "agreement": "The slab's 3 methods with dispersion agree on the sign, and span 0.07 eV, or 27% of r²SCAN+rVV10's value.", "zero_point_term_to_add_eV": {"r²SCAN+rVV10": -0.06}}], "notes": ["No rate is given, since the barrier or the vibrations that were calculated don't support one."], "states": {"about": "All of these are r²SCAN+rVV10's, unless a key names another method. An atom's number is its place in the cell, and a bonded neighbour is any atom within about 1.3 times the sum of the covalent radii, which at a saddle can be a mere contact. Energies count from the surface before the step, with any arriving gas far away. An imaginary wavenumber is from DFT's curvature along a direction that the optimiser's model gave, so its size is roughly a lower limit. Stiff vibrations are the harmonic ones above 1300 cm⁻¹, of the atoms around the reacting bonds alone. A slab's gap and edges are those of the whole thin slab at its k-points, surface states and underside included, so they aren't the material's own. Where a molecule has no bound empty level, its LUMO is a state of its box. The dipole is the whole cell's, and is positive where its positive end is on top. Bader's charges are from VASP's smooth valence density, in basins that critic2 found, and in tests lay up to 0.23 e from those of our DFT code (about 6% of Si's, and 10% of H's). ", "in_order": [{"state": "the surface before the step", "is": "a minimum", "lengths_Å": {"Ge139–O133": 1.91}, "bonded_neighbours_Å": {"O133": "Ge121 1.86, Ge139 1.91, Ge143 1.91", "Ge139": "F151 1.72, O133 1.91, O136 1.91, O131 1.91, O129 1.91, O112 1.97"}, "bader_charges_e": {"O133": -1.27, "Ge139": 2.61}, "gap_eV": {"r²SCAN+rVV10": 2.75, "HSE06-D3(BJ)": 4.05}, "band_edges_from_the_vacuum_eV": {"r²SCAN+rVV10": {"highest_filled": -9.76, "lowest_empty": -7.01}, "HSE06-D3(BJ)": {"highest_filled": -10.79, "lowest_empty": -6.74}}, "dipole_e_Å": -0.02}, {"state": "the first arriving gas", "is": "a molecule of HF", "lengths_Å": {"F157–H158": 0.92}, "stiff_vibrations_per_cm": [4055], "bonded_neighbours_Å": {"F157": "H158 0.92", "H158": "F157 0.92"}, "bader_charges_e": {"F157": -0.77, "H158": 0.77}, "homo_lumo_gap_eV": {"r²SCAN+rVV10": 9.72, "HSE06-D3(BJ)": 10.73}}, {"state": "the second arriving gas", "is": "a molecule of HF", "lengths_Å": {"F159–H160": 0.92}, "stiff_vibrations_per_cm": [4055], "bonded_neighbours_Å": {"F159": "H160 0.92", "H160": "F159 0.92"}, "bader_charges_e": {"F159": -0.77, "H160": 0.77}, "homo_lumo_gap_eV": {"r²SCAN+rVV10": 9.72, "HSE06-D3(BJ)": 10.73}}, {"state": "the path's start", "is": "a minimum", "energy_eV": -0.81, "lengths_Å": {"Ge139–F157": 3.99, "F159–H158": 1.77, "O133–H160": 2.92, "F157–H158": 0.94, "F159–H160": 0.94, "Ge139–O133": 1.91}, "stiff_vibrations_per_cm": [3689, 3776], "bonded_neighbours_Å": {"O133": "Ge121 1.87, Ge143 1.90, Ge139 1.91", "Ge139": "F151 1.73, O136 1.90, O129 1.90, O133 1.91, O131 1.91, O112 1.96", "F157": "H158 0.94", "H158": "F157 0.94", "F159": "H160 0.94", "H160": "F159 0.94"}, "bader_charges_e": {"O133": -1.28, "Ge139": 2.61, "F157": -0.8, "H158": 0.79, "F159": -0.81, "H160": 0.81, "sum over the atoms from the gas": -0.01}, "gap_eV": {"r²SCAN+rVV10": 2.65, "HSE06-D3(BJ)": 4.05}, "dipole_e_Å": -0.18}, {"state": "the saddle", "is": "a saddle", "energy_eV": 1.64, "lengths_Å": {"Ge139–F157": 1.9, "F159–H158": 1.05, "O133–H160": 1.19, "F157–H158": 1.28, "F159–H160": 1.22, "Ge139–O133": 2.08}, "angles_deg": {"H158–F157–Ge139": 107, "O133–Ge139–F157": 85, "F157–H158–F159": 155, "H160–F159–H158": 92, "F159–H160–O133": 163, "Ge139–O133–H160": 94}, "imaginary_wavenumber_per_cm": 642, "stiff_vibrations_per_cm": [1347, 1627, 2257], "bonded_neighbours_Å": {"O133": "H160 1.19, Ge121 2.01, Ge143 2.03, Ge139 2.08", "Ge139": "F151 1.73, F157 1.90, O129 1.90, O136 1.96, O133 2.08, O131 2.10", "F157": "Ge139 1.90", "H158": "F159 1.05", "F159": "H158 1.05, H160 1.22", "H160": "O133 1.19, F159 1.22"}, "bader_charges_e": {"O133": -1.26, "Ge139": 2.56, "F157": -0.71, "H158": 0.76, "F159": -0.73, "H160": 0.69}, "gap_eV": {"r²SCAN+rVV10": 2.63, "HSE06-D3(BJ)": 3.9}, "dipole_e_Å": 0.18, "other_bonds_since_the_reactants": "O112–Ge139 parted"}, {"state": "the path's end", "is": "a minimum", "energy_eV": 0.93, "lengths_Å": {"Ge139–F157": 1.71, "F159–H158": 0.93, "O133–H160": 1.0, "F157–H158": 2.72, "F159–H160": 2.86, "Ge139–O133": 3.18}, "stiff_vibrations_per_cm": [1412, 3150, 3883], "bonded_neighbours_Å": {"O133": "H160 1.00, Ge121 1.86, Ge143 1.89", "Ge139": "F151 1.69, F157 1.71, F148 2.28, O129 1.79, O131 1.83", "F157": "Ge139 1.71", "H158": "F159 0.93", "F159": "H158 0.93", "H160": "O133 1.00"}, "bader_charges_e": {"O133": -1.28, "Ge139": 2.59, "F157": -0.67, "H158": 0.8, "F159": -0.8, "H160": 0.7}, "gap_eV": {"r²SCAN+rVV10": 2.62, "HSE06-D3(BJ)": 3.88}, "dipole_e_Å": 0.12, "other_bonds_since_the_reactants": "Ge139–F148 formed, and O112–Ge139 and O136–Ge139 parted"}, {"state": "the surface after the step", "is": "a minimum", "lengths_Å": {"Ge139–F157": 1.72, "O133–H160": 0.99, "Ge139–O133": 3.18}, "stiff_vibrations_per_cm": [1413, 3191], "bonded_neighbours_Å": {"O133": "H160 0.99, Ge121 1.86, Ge143 1.90", "Ge139": "F151 1.69, F157 1.72, F148 2.29, O129 1.79, O131 1.82", "F157": "Ge139 1.72", "H160": "O133 0.99"}, "bader_charges_e": {"O133": -1.3, "Ge139": 2.59, "F157": -0.68, "H160": 0.71}, "gap_eV": {"r²SCAN+rVV10": 2.62, "HSE06-D3(BJ)": 3.87}, "band_edges_from_the_vacuum_eV": {"r²SCAN+rVV10": {"highest_filled": -9.17, "lowest_empty": -6.55}, "HSE06-D3(BJ)": {"highest_filled": -10.16, "lowest_empty": -6.28}}, "dipole_e_Å": 0.26, "other_bonds_since_the_reactants": "Ge139–F148 formed, and O112–Ge139 and O136–Ge139 parted"}, {"state": "the leaving gas", "is": "a molecule of HF", "lengths_Å": {"F159–H158": 0.92}, "stiff_vibrations_per_cm": [4057], "bonded_neighbours_Å": {"H158": "F159 0.92", "F159": "H158 0.92"}, "bader_charges_e": {"H158": 0.76, "F159": -0.76}, "homo_lumo_gap_eV": {"r²SCAN+rVV10": 9.72, "HSE06-D3(BJ)": 10.73}}]}, "structures": {"about": "Positions in Å of the reacting groups and the atoms that hold them, with the vacuum along +z. The minima and saddles are r²SCAN+rVV10's. The slab is periodic in its plane, so two bonded atoms may be printed a cell apart.", "the path's start": "O112 2.83 5.88 15.32; Ge121 5.81 4.20 17.06; O129 0.93 6.06 17.16; O131 3.26 7.74 17.17; O133 4.72 5.72 17.19; O136 2.40 4.04 17.19; Ge139 2.82 5.89 17.28; Ge143 5.15 7.57 17.27; F148 1.01 8.41 18.34; F151 2.80 5.95 19.00; F157 3.09 3.42 20.39; H158 3.66 4.16 20.51; F159 4.99 5.32 20.49; H160 4.85 6.15 20.07", "the saddle": "O112 2.85 5.87 15.26; Ge121 5.85 4.15 17.10; O129 0.95 6.08 17.35; O131 3.23 7.68 17.20; O133 4.73 5.70 17.72; O136 2.40 4.12 17.24; Ge139 2.68 5.86 18.09; Ge143 5.09 7.65 17.27; F148 0.94 8.49 18.35; F151 2.50 6.92 19.44; F157 3.01 4.66 19.53; H158 4.12 5.01 20.06; F159 5.09 5.39 20.05; H160 5.03 5.68 18.87", "the path's end": "O112 2.82 5.91 15.27; Ge121 5.89 4.12 17.04; O129 0.91 6.18 17.49; O131 3.15 7.77 17.55; O133 4.86 5.64 17.29; O136 2.44 3.93 17.19; Ge139 2.18 6.68 18.65; Ge143 5.17 7.51 17.27; F148 0.90 8.55 18.37; F151 1.73 7.18 20.19; F157 3.25 5.44 19.17; H158 5.59 6.22 20.30; F159 5.64 5.33 20.59; H160 4.29 5.44 18.07"}, "notes_on_the_results": {"doubts": ["By the saddle, O112–Ge139 parted too. The equation doesn't show that, and the energies include it.", "By the path's end, O136–Ge139 parted too. The equation doesn't show that, and the energies include it."]}, "run_times": ["search for the step's paths with the learned potential PET-MAD and D3(BJ) (160 atoms): 7,749 s on 16 vCPUs (AMD EPYC).", "starts for a second search with the learned potential PET-MAD and D3(BJ) (160 atoms): 282 s on 8 vCPUs (AMD EPYC).", "searches for saddles and their ends with a learned potential, and not DFT (160 atoms): 78 s on one shared H100.", "r²SCAN+rVV10 relaxation in VASP, with the learned potential PET-MAD choosing the steps, 10 runs (156 to 160 atoms): 748 to 2,419 s each on 32 vCPUs (AMD EPYC, Intel Xeon).", "r²SCAN+rVV10 single point in VASP, after a rough start in RPBE, 13 runs (156 to 160 atoms): 506 to 969 s each on 32 vCPUs (AMD EPYC, Intel Xeon).", "r²SCAN+rVV10 relaxation of a molecule in VASP, with the learned potential PET-MAD choosing the steps, 2 runs (2 atoms): 41 to 112 s each on 8 vCPUs (AMD EPYC).", "r²SCAN+rVV10 single point of a molecule in VASP, after a rough start in RPBE, 2 runs (2 atoms): 79 to 94 s each on 8 vCPUs (AMD EPYC).", "r²SCAN+rVV10 search for saddles and their ends in VASP, with the learned potential PET-MAD choosing the steps (160 atoms): 10,724 s on 32 vCPUs (Intel Xeon).", "search for the lowest product with the learned potential PET-MAD and D3(BJ), 2 runs (158 to 160 atoms): 529 to 608 s each on 16 vCPUs (AMD EPYC).", "first guesses at the step's saddles with the learned potential PET-MAD and D3(BJ) (158 atoms): 405 s on 16 vCPUs (AMD EPYC).", "relaxations with a learned potential, and not DFT (158 atoms): 60 s on one shared H100.", "checks of the proposed structures with the learned potential PET-MAD and D3(BJ) (158 atoms): 35 s on 8 vCPUs (AMD EPYC).", "rev-vdW-DF2 single point of a molecule in VASP, after a rough start in RPBE, 2 runs (2 atoms): 34 to 47 s each on 8 vCPUs (AMD EPYC, Intel Xeon).", "RPBE single point of a molecule in VASP, after a rough start in RPBE, 2 runs (2 atoms): 20 to 23 s each on 8 vCPUs (AMD EPYC, Intel Xeon).", "HSE06-D3(BJ) single point of a molecule in VASP, after a rough start in RPBE, 2 runs (2 atoms): 30 to 32 s each on 8 vCPUs (AMD EPYC, Intel Xeon).", "rev-vdW-DF2 single point in VASP, after a rough start in RPBE, 5 runs (156 to 160 atoms): 519 to 921 s each on 16 vCPUs (AMD EPYC, Intel Xeon).", "RPBE single point in VASP, after a rough start in RPBE, 5 runs (156 to 160 atoms): 430 to 915 s each on 16 vCPUs (AMD EPYC, Intel Xeon).", "HSE06-D3(BJ) single point in VASP, after a rough start in RPBE, 5 runs (156 to 160 atoms): 1,101 to 1,689 s each on 32 vCPUs (AMD EPYC, Intel Xeon).", "r²SCAN+rVV10 force constants by finite differences in VASP, 5 runs (156 to 160 atoms): 8,429 to 16,890 s each on 32 vCPUs (AMD EPYC, Intel Xeon).", "r²SCAN+rVV10 force constants by finite differences in VASP, 2 runs (2 atoms): 263 to 364 s each on 8 vCPUs (AMD EPYC, Intel Xeon)."]}